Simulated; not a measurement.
{"formula": "Na3In(PO4)2", "space_group": "C2/m", "property": "effective masses", "method": {"name": "r²SCAN without spin–orbit coupling or phonons, as the bare bands' conductivity masses, averaged over each edge's carriers at 300 K", "program": "The DFT code and BoltzTraP2 26.3.1", "known_error": "In our tests against HSE06 with spin–orbit coupling, r²SCAN's mean masses were 8% off for the electrons of 12 semiconductors and 13% off for the holes of nine, which were mostly too light."}, "notes": ["A carrier's mass is the harmonic mean over directions.", "The distance to the next band is the least at one k-point, among the states within 0.1 eV of the edge.", "Coordinates of k are in the reciprocal axes of the conventional cell.", "The remaining notes are on the crystal's structure and ground state.", "The gap in r²SCAN is typically 20 to 30% too narrow, by our tests."], "values": {"electron_mass_mₑ": 0.54, "electron_masses_by_direction_mₑ": {"along b": 0.46, "at 7° from a": 0.54, "at 7° from the normal to the ab plane": 0.65}, "electron_density_of_states_mass_mₑ": 0.54, "effective_density_of_conduction_states_at_300_K_per_cm3": 9.8e+18, "conduction_bottom_at": "Γ", "distance_to_the_next_conduction_band_eV": 3.02, "hole_mass_mₑ": 2.3, "hole_masses_by_direction_mₑ": {"along b": 1.7, "at 21° from [101]": 2.1, "at 10° from [10−1]": 5.0}, "hole_density_of_states_mass_mₑ": 2.4, "effective_density_of_valence_states_at_300_K_per_cm3": 9.4e+19, "valence_top_at": "zone-boundary point k = (1, 0, 0)", "distance_to_the_next_valence_band_eV": 0.31}, "structure": {"cell": {"a": 8.635, "b": 5.466, "c": 7.023, "beta": 90.14}, "sites": [["Na", "2a", 0, 0, 0], ["Na", "4i", 0.3104, 0, 0.7854], ["In", "2c", 0, 0, 0.5], ["P", "4i", 0.3469, 0, 0.2775], ["O", "4i", 0.2454, 0, 0.4571], ["O", "4i", 0.2493, 0, 0.099], ["O", "8j", 0.0452, 0.2701, 0.7213]], "relaxed_in": "r²SCAN", "starting_structure": "a calculated one from the Materials Project"}, "ground_state": {"method": "r²SCAN", "program": "dft", "energy_above_hull_meV_per_atom": 0, "magnetic_order": "none"}, "run_times": {"this_property": ["r²SCAN single point with band energies, 5 runs (14 atoms, 64 k-points): from 6 s (bands at 93 k-points) to 13 s (bands at 303 k-points) on 16 vCPUs (AMD EPYC), summing to 48 s.", "BoltzTraP2, band interpolation and Boltzmann transport (14 atoms, 4 bands, 539 irreducible k-points): 4 s on 4 vCPUs (AMD EPYC).", "Together these used 13 vCPU-minutes."]}}